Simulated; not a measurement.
{"formula": "Sr3EuRhO6", "space_group": "R-3c", "property": "altermagnetism and spin splitting", "method": {"name": "r²SCAN", "program": "dft", "known_error": "Its classing of a given order agreed with a second analysis for all 137 antiferromagnets in our tests, so it is as sure as the calculated order and structure."}, "notes": ["These values belong to the calculated collinear order, which may well not be the real one, and another order would have others.", "The remaining notes are on the crystal's structure and ground state.", "r²SCAN puts Eu's filled 4f levels too high, which narrows the gap of a compound of divalent Eu or closes it, and its volume can be 5% too small. It also binds trivalent Eu too weakly, by about 0.6 eV for each Eu atom beyond its usual error, in our test against measurement.", "Beside the open 4f shell of trivalent Ce, Eu or Yb, the gap in r²SCAN usually opens at the 4f levels, and was 4 to 8 times too narrow in our tests on five oxides.", "r²SCAN can choose the wrong magnetic order, or give one to a crystal that really has none."], "caution": "The crystal's structure or ground state is in some doubt; see the notes after the results.", "structure": {"cell": {"a": 9.801, "c": 11.447}, "sites": [["Sr", "18e", 0.3695, 0, 0.25], ["Eu", "6a", 0, 0, 0.25], ["Rh", "6b", 0, 0, 0], ["O", "36f", 0.0247, 0.1819, 0.392]], "relaxed_in": "r²SCAN", "starting_structure": "a calculated one from the Materials Project"}, "values": {"is_altermagnet": false, "largest_spin_moment_within_a_sphere_μB": 6.05}, "ground_state": {"method": "r²SCAN", "program": "dft", "energy_above_hull_meV_per_atom": 0, "magnetic_order": "antiferromagnetic"}, "notes_on_the_results": {"notes": ["In the calculated order, spins are opposed in all of the Eu–Eu pairs at 5.72 Å and in all at 5.97 Å. The real crystal's pattern can be another.", "It isn't an altermagnet, since an inversion takes one spin's atoms to the other's, which makes the two spins' bands the same at every k-point. None of the orders that were searched is one.", "The remaining notes are on the crystal's structure and ground state.", "Its Eu has a moment of about 6 μB, which marks it as trivalent, or nearly so. The real trivalent ion has no moment in its ground state, since its orbital moment, which is left out here, cancels its spin. r²SCAN also puts its one empty majority-spin 4f level at or just above the Fermi level, which closes any real gap or makes it far too narrow."]}}